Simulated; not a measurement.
{"formula": "Ag2InF5", "space_group": "Cmcm", "property": "effective masses", "method": {"name": "r²SCAN without spin–orbit coupling or phonons, as the bare bands' conductivity masses, averaged over each edge's carriers at 300 K", "program": "The DFT code and BoltzTraP2 26.3.1"}, "notes": ["A carrier's mass is the harmonic mean over directions.", "The distance to the next band is the least at one k-point, among the states within 0.1 eV of the edge.", "Spin–orbit coupling on its heavy atoms can change the masses markedly.", "Values are capped at 50 mₑ. A heavier mass is only rough, and the interpolation's noise can make it far too light.", "Coordinates of k are in the reciprocal axes of the conventional cell.", "The remaining notes are on the crystal's structure and ground state.", "r²SCAN puts Cu's and Ag's filled d levels too high, so such a compound's gap is typically 1 to 2 eV too narrow, and can close."], "caution": "Some of these results are doubtful; see the notes after them.", "structure": {"cell": {"a": 4.228, "b": 12.565, "c": 10.418}, "sites": [["Ag", "8f", 0, 0.1264, 0.1054], ["In", "4c", 0, 0.827, 0.25], ["F", "4c", 0, 0.3081, 0.25], ["F", "8f", 0, 0.058, 0.6122], ["F", "8f", 0, 0.2901, 0.6091]], "relaxed_in": "r²SCAN", "starting_structure": "a calculated one from the Alexandria database"}, "values": {"electron_mass_mₑ": 0.53, "electron_masses_by_direction_mₑ": {"along b": 0.48, "along a": 0.5, "along c": 0.63}, "electron_density_of_states_mass_mₑ": 0.53, "effective_density_of_conduction_states_at_300_K_per_cm3": 9.5e+18, "conduction_bottom_at": "Γ", "distance_to_the_next_conduction_band_eV": 1.16, "hole_mass_mₑ": 4.5, "hole_masses_by_direction_mₑ": {"along c": 1.7, "along a": 14, "along b": "over 50"}, "hole_density_of_states_mass_mₑ": 9.7, "effective_density_of_valence_states_at_300_K_per_cm3": 7.6e+20, "valence_top_at": "zone-boundary point k = (0.5, 0.5, 0)", "distance_to_the_next_valence_band_eV": 0.08}, "ground_state": {"method": "r²SCAN", "program": "dft", "energy_above_hull_meV_per_atom": 59, "magnetic_order": "none"}, "notes_on_the_results": {"notes": ["Holes, whose edge lies at the zone-boundary point k = (0.5, 0.5, 0): 1.70 mₑ along c, 13.7 along a and 150 along b, with a harmonic mean of 4.49. Their density-of-states mass, with all bands and valleys, is 9.75 mₑ. At the edge's own wavevector, the next band lies 0.23 eV lower. Among the states within 0.1 eV of the edge, that vertical distance falls to about 0.08 eV.", "The gap of these bands, 1.57 eV, is well under HSE06's with spin–orbit coupling, 2.96, so their edges may be other states than the real ones, or have other shapes.", "The remaining notes are on the crystal's structure and ground state.", "The crystal lies 59 meV per atom above another structure of this formula, one from Alexandria in space group Pnma."], "on_the_method": {"known_error": "We have no test on bands as narrow as its holes', whose masses depend strongly on the functional, and whose real carriers often hop as small polarons."}}, "run_times": {"this_property": ["r²SCAN single point with band energies, 5 runs (16 atoms, 48 k-points): from 10 s (bands at 50 k-points) to 19 s (bands at 320 k-points) on 16 vCPUs (AMD EPYC), summing to 77 s.", "r²SCAN single point with band energies (16 atoms, 48 k-points, bands at 1 k-point): 13 s on 4 vCPUs (AMD EPYC).", "BoltzTraP2, band interpolation and Boltzmann transport (16 atoms, 11 bands, 530 irreducible k-points): 9 s on 4 vCPUs (Intel Xeon).", "Together these used 22 vCPU-minutes."]}}